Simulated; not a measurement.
{"formula": "Cs3SbTe4", "space_group": "I-43m", "property": "spin–orbit splittings at the band edges", "method": {"name": "r²SCAN with spin–orbit coupling", "program": "dft", "known_error": "In our tests on 11 semiconductors with no atom heavier than tellurium, r²SCAN's split-off energies were typically 5% under the measured ones (in Carrier and Wei, arXiv:cond-mat/0403409), while its gaps are usually too narrow, and its spin splittings have had only one test against measurement (Sakano et al., arXiv:1205.3005)."}, "notes": ["The bands, and so the gap, were made self-consistent with spin–orbit coupling, with no atom moved.", "The remaining notes are on the crystal's structure and ground state.", "Without spin–orbit coupling, a narrow gap in r²SCAN+rVV10 of a compound of Sb, Te, Hg or Tl can be too wide as well as too narrow.", "With spin–orbit coupling a gap in r²SCAN+rVV10 is usually too narrow, so it needn't be nearer the real one than the gap without."], "values": {"r²SCAN_gap_without_the_coupling_eV": 1.03, "r²SCAN_gap_with_the_coupling_eV": 0.92, "valence_top_at": "Γ", "conduction_bottom_at": "H", "valence_split_off_energy_eV": 0.47, "valence_spin_splitting_meV": 0, "conduction_spin_splitting_meV": 0, "conduction_spin_splitting_coefficient_α_eV_Å": "under 0.05"}, "structure": {"cell": {"a": 9.061}, "sites": [["Cs", "6b", 0, 0.5, 0.5], ["Sb", "2a", 0, 0, 0], ["Te", "8c", 0.1752, 0.1752, 0.1752]], "relaxed_in": "r²SCAN+rVV10", "starting_structure": "a calculated one from the Alexandria database"}, "ground_state": {"method": "r²SCAN+rVV10", "program": "dft", "energy_above_hull_meV_per_atom": 37, "magnetic_order": "none"}, "notes_on_the_results": {"notes": ["Without the coupling, the valence edge at H is a threefold level. With it, the edge there is fourfold, counting spins, and a twofold level lies 469 meV lower, which is the split-off energy.", "Without the coupling, the conduction edge isn't a threefold level that lies clear of the other bands, so it gets no split-off energy.", "Spins at the valence edge: the band's two branches lie within 1 meV of each other. At Γ the level is fourfold, or nearly, so no one linear coefficient describes it.", "Spins at the conduction edge: the band's two branches lie within 1 meV of each other. Near H they have no splitting that is linear in k, or one with a coefficient under 0.05 eV Å."]}, "run_times": {"this_property": ["r²SCAN single point, 2 runs (8 atoms): 7 s (3×3×3 k-mesh) and 10 s (5×5×5 k-mesh) on 4 vCPUs (Intel Xeon).", "r²SCAN single point with band energies, 2 runs (8 atoms, 3×3×3 k-mesh): 8 s (bands at 2 k-points) and 9 s (bands at 20 k-points) on 4 vCPUs.", "r²SCAN+SOC single point with band energies (8 atoms, 3×3×3 k-mesh, with a search for the band edges over many further k-points): 40 s on 16 vCPUs (AMD EPYC).", "Together these used 13 vCPU-minutes."]}}